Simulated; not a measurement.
{"formula": "Li3GaSiO5", "space_group": "Pna2_1", "property": "refractive index and optical absorption", "method": {"name": "r²SCAN by independent particles, moved to HSE06's gap, without excitons, local fields, phonons or spin–orbit coupling", "program": "dft", "known_error": "In our tests on 54 crystals with direct gaps over 1.2 eV, it missed the refractive index measured below the gap by 3% on average, while Abbe numbers were about a quarter too high, and absorption near the edge was often only half the measured."}, "notes": ["The remaining notes are on the crystal's structure and ground state.", "The gap in r²SCAN is typically 20 to 30% too narrow, by our tests."], "values": {"refractive_index_at_long_wavelengths": 1.63, "electronic_permittivity": 2.66, "refractive_index_at_589_nm": 1.65, "refractive_index_at_589_nm_by_polarisation": {"along a": 1.65, "along b": 1.64, "along c": 1.65}, "birefringence_at_long_wavelengths": 0.008, "birefringence_at_589_nm": 0.008, "abbe_number": 62, "onset_of_direct_absorption_at_1_per_μm_eV": 6.24, "onset_above_band_gap_eV": 0.51, "onset_of_direct_absorption_at_10_per_μm_eV": 6.88, "direct_absorption_at_589_nm_per_μm": 0, "efficiency_of_an_ideal_solar_cell_0.5_μm_thick_by_direct_absorption_percent": 0.0}, "structure": {"cell": {"a": 5.376, "b": 15.544, "c": 4.846}, "sites": [["Li", "4a", 0.1647, 0.0053, 0], ["Li", "4a", 0.167, 0.593, 0.0032], ["Li", "4a", 0.1776, 0.1952, 0.0035], ["Ga", "4a", 0.1684, 0.8009, 0.0049], ["Si", "4a", 0.1665, 0.4024, 0.9997], ["O", "4a", 0.119, 0.6015, 0.4017], ["O", "4a", 0.1597, 0.2034, 0.4076], ["O", "4a", 0.1821, 0.3949, 0.3427], ["O", "4a", 0.1838, 0.9859, 0.3994], ["O", "4a", 0.1867, 0.8132, 0.3876]], "relaxed_in": "r²SCAN", "starting_structure": "a calculated one from the Materials Project"}, "ground_state": {"method": "r²SCAN", "program": "dft", "energy_above_hull_meV_per_atom": 0, "magnetic_order": "none"}, "notes_on_the_results": {"notes": ["Every transition is moved up by 1.19 eV, which makes the least direct gap 5.88 eV, as in HSE06. The band gap in HSE06 is 5.74 eV, and without phonons nothing is absorbed between the two.", "The transition across r²SCAN's least direct gap, at Γ, is forbidden or nearly so: its Kane energy 2|p|²/m is under 0.01 eV. The first transition at that point whose mean Kane energy is 1 eV or more lies 0.43 eV higher.", "Direct absorption that is under 1 per μm, but can still matter in a thick piece, begins at the least direct gap of 5.88 eV.", "Some polarisation reaches 1 per μm at 6.13 eV, and at 6.32 eV all of them do, a spread of 0.19 eV. By axis, it is first reached at 6.32 eV along a, 6.31 eV along b and 6.13 eV along c.", "Up to 13 eV, the mean ε₂, smoothed, has a peak of 3.2 at 11.1 eV.", "The onsets share the error of HSE06's gap. In our tests on crystals other than halides to which it gave 4 to 6 eV, HSE06 missed 14 measured band gaps by 0.4 eV on average, nearly always too narrow, and 28 edges of absorption by as much, either way."]}, "run_times": {"this_property": ["HSE06 single point with band energies (40 atoms, 12 k-points, bands at 8 k-points): 89 s on 16 vCPUs (AMD EPYC).", "r²SCAN single point with independent-particle optics (40 atoms, 50 k-points, 98 empty bands): 14 min on 4 vCPUs (AMD EPYC).", "r²SCAN single point with independent-particle optics (40 atoms, 50 k-points, 1 k-point for the optics, 66 empty bands): 25 s on 16 vCPUs (AMD EPYC).", "Together these used 88 vCPU-minutes."]}}